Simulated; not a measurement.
{"formula": "Cs3Ag2PdF9", "space_group": "P-3m1", "property": "spin–orbit splittings at the band edges", "method": {"name": "r²SCAN with spin–orbit coupling", "program": "dft", "known_error": "In our tests on 11 semiconductors with no atom heavier than tellurium, r²SCAN's split-off energies were typically 5% under the measured ones (in Carrier and Wei, arXiv:cond-mat/0403409), while its gaps are usually too narrow, and its spin splittings have had only one test against measurement (Sakano et al., arXiv:1205.3005)."}, "notes": ["The bands, and so the gap, were made self-consistent with spin–orbit coupling, with no atom moved.", "The crystal has an inversion, which with time reversal keeps every level twofold, so no band's spins are split.", "The remaining notes are on the crystal's structure and ground state.", "r²SCAN puts Cu's and Ag's filled d levels too high, so such a compound's gap is typically 1 to 2 eV too narrow, and can close."], "structure": {"cell": {"a": 6.274, "c": 7.679}, "sites": [["Cs", "1a", 0, 0, 0], ["Cs", "2d", "1/3", "2/3", 0.3134], ["Ag", "2d", "1/3", "2/3", 0.822], ["Pd", "1b", 0, 0, 0.5], ["F", "3e", 0.5, 0, 0], ["F", "6i", 0.1523, 0.8477, 0.6478]], "relaxed_in": "r²SCAN", "starting_structure": "a calculated one from the Alexandria database"}, "values": {"r²SCAN_gap_without_the_coupling_eV": 0.19, "r²SCAN_gap_with_the_coupling_eV": 0.19, "valence_top_at": "K", "conduction_bottom_at": "L", "valence_spin_splitting_meV": 0, "valence_spin_splitting_coefficient_α_eV_Å": 0, "conduction_spin_splitting_meV": 0, "conduction_spin_splitting_coefficient_α_eV_Å": 0}, "ground_state": {"method": "r²SCAN", "program": "dft", "energy_above_hull_meV_per_atom": 0, "magnetic_order": "none"}, "notes_on_the_results": {"notes": ["Without the coupling, neither edge is a threefold level that lies clear of the other bands, so no split-off energy is given."]}, "run_times": {"this_property": ["r²SCAN+SOC single point with band energies (15 atoms, 72 k-points, with a search for the band edges over many further k-points): 14 s on 16 vCPUs (Intel Xeon)."]}}